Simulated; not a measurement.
{"formula": "PbCrAsO6", "space_group": "P312", "property": "magnetic ground state among collinear orders", "method": {"name": "r²SCAN+U (U = 1 eV on Cr)", "program": "dft", "known_error": "On oxides and halides with a U in our tests, it told rightly whether a magnet has a net moment or is an antiferromagnet in 158 of 184, missed measured ordered moments by 0.3 μB on average, and gave an order to 10 of 11 that really have none. Its competing phases and elements may have used any of our builds. Put on one zero, their energies agreed within 0.13 meV per atom in nine of ten, but about one magnetic run in fifty ended in another state."}, "notes": ["The moments are spins alone, and a site's is that within a sphere whose radius is about 0.4 of its atom's shortest bond.", "The values with spin–orbit coupling rest on a further run, with no atom moved and the spins started along c. All the others leave it out."], "caution": "Some of these results are doubtful; see the notes after them.", "values": {"magnetic_order": "antiferromagnetic", "kind_of_order_is_decided_in_this_method": true, "net_moment_μB_per_formula_unit": 0.0, "site_moments_μB": {"Cr": [1.14, -1.14], "O": [0.04, -0.04]}, "with_spin_orbit": {"sizes_of_spin_moments_μB": {"Cr": 1.15}}, "without_it_on_the_same_k_points": {"sizes_of_spin_moments_μB": {"Cr": 1.14}}, "list_of_orders": [{"order": "the ground state's order (spins opposed in none of the Cr–Cr pairs at 4.95 Å and all at 5.28 Å)", "energy_meV_per_magnetic_atom": -1.9}, {"order": "parallel spins", "energy_meV_per_magnetic_atom": 0}, {"order": "spins opposed in 2/3 of the Cr–Cr pairs at 4.95 Å and all at 5.28 Å", "energy_meV_per_magnetic_atom": 3.5}, {"order": "spins opposed in 2/3 of the Cr–Cr pairs at 4.95 Å and half at 5.28 Å", "energy_meV_per_magnetic_atom": 4.6}]}, "structure": {"cell": {"a": 4.949, "c": 5.279}, "sites": [["Pb", "1a", 0, 0, 0], ["Cr", "1d", "1/3", "2/3", 0.5], ["As", "1f", "2/3", "1/3", 0.5], ["O", "6l", 0.397, 0.0044, 0.6986]], "relaxed_in": "r²SCAN+U (U = 1 eV on Cr)", "starting_structure": "a calculated one from the Alexandria database"}, "ground_state": {"method": "r²SCAN+U", "program": "dft", "energy_above_hull_meV_per_atom": 93}, "notes_on_the_results": {"notes": ["By their coarse meshes of k-points, the list's energies can be several meV off.", "Started from a learned potential's guess instead, DFT relaxes the crystal into another form, with space group P312 and 10.98 Å³ per atom, which is 25 meV per atom lower, and which the energy above the hull doesn't count. That form is antiferromagnetic, with moments of up to 2.30 μB within atomic spheres.", "Spins are parallel out to 4.95 Å, and opposed in all of the Cr–Cr pairs at 5.28 Å and in all at 7.24 Å. The spins form alternating (001) layers, 5.3 Å apart.", "This is the lowest state found from ten collinear starts. The list's distances and energies, per Cr, are from rougher runs with fewer k-points, on the structure relaxed from parallel spins. With the full k-points, and relaxed only where that promised a gain, this state lies 2.1 meV per Cr below parallel spins. Relaxing this order promised next to no gain, so its structure is the one to which the parallel start relaxed. The list leaves out further states, from +6.0 up.", "The electrons with a U may settle in several states, and this is the lowest that a search found in this cell.", "In our tests on oxides of tetravalent or pentavalent Cr, so narrow a gap in r²SCAN with a U was typically a quarter of HSE06's. So it may be several times too narrow, though the only one that we could set against measurement was too wide."]}}